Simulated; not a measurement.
{"formula": "Rb5TcO4F2", "space_group": "Amm2", "property": "orbital make-up of the electronic states", "method": {"name": "r²SCAN, with Löwdin's projections of the states", "program": "our DFT code", "known_error": "In our tests on 61 crystals, our DFT code and VASP agreed within 0.05 eV on a centre and 1 point on a share nine times in ten, but another choice of orbitals often changes a share by 10 to 60% of itself, and typically moves a centre by 0.1 eV, or by 0.3 for an early metal's d and 0.7 for a metal's p."}, "notes": ["Our DFT code projects the states on free atoms' orbitals, made orthogonal by Löwdin's method, and our own script averages over energy, so counts and shares are approximate.", "A shell's centre is the mean energy of the middle 80% of its filled states, over all its element's atoms, and its marks are the means around their 10% and 90% points. Its count includes its share of the bonds, so a formally empty shell has one too.", "What a shell has below the lowest energy that is counted, as in the 2s bands of N, O and F, is left out, so its count can be short.", "Energies are from the valence-band top, and states are counted down to −12 eV, or −17 for Rb 4p. A shell may have gaps between its marks, so its centre is a mean and needn't be a level. Weight in a distant band can pull a mark far out, and the centre too.", "The shares of the highest filled and the lowest empty state are means over any states that are degenerate with them. Those within 0.3 eV can differ, since a flatter band nearby can outweigh that state.", "These states are calculated without spin–orbit coupling, which would split Rb 4p.", "The remaining notes are on the crystal's structure and ground state.", "r²SCAN can choose the wrong magnetic order, or give one to a crystal that really has none."], "caution": "Some of these results are doubtful; see the notes after them.", "structure": {"cell": {"a": 8.082, "b": 10.035, "c": 6.61}, "sites": [["Rb", "2a", 0, 0, 0], ["Rb", "8f", 0.2621, 0.1856, 0.4858], ["Tc", "2b", 0.5, 0, -0.0106], ["O", "4c", 0.316, 0, 0.151], ["O", "4e", 0.5, 0.1434, 0.8161], ["F", "4d", 0, 0.22, 0.7461]], "relaxed_in": "r²SCAN", "starting_structure": "a calculated one from the Alexandria database"}, "values": {"filled_shells": {"Rb 4p": {"electrons_per_atom": 6.0, "centre_eV": -12.14, "lower_mark_eV": -12.6, "upper_mark_eV": -11.8}, "Tc 4d": {"electrons_per_atom": 4.7, "centre_eV": -5.04, "lower_mark_eV": -6.2, "upper_mark_eV": -0.1}, "O 2p": {"electrons_per_atom": 5.0, "centre_eV": -4.31, "lower_mark_eV": -6.1, "upper_mark_eV": -2.7}, "F 2p": {"electrons_per_atom": 5.8, "centre_eV": -4.82, "lower_mark_eV": -5.0, "upper_mark_eV": -4.6}}, "shares_within_0.3_eV_of_the_valence_band_top_percent": {"Tc 4d": 50, "O 2p": 45, "the rest": 5}, "shares_within_0.3_eV_of_the_conduction_band_bottom_percent": {"Tc 4d": 9, "O 2p": 4, "the rest": 87}, "shares_of_the_highest_filled_state_percent": {"Tc 4d": 49, "O 2p": 45, "the rest": 6}, "shares_of_the_lowest_empty_state_percent": {"Tc 4d": 2, "O 2p": 1, "the rest": 97}}, "ground_state": {"method": "r²SCAN", "program": "our DFT code", "energy_above_hull_meV_per_atom": 20, "magnetic_order": "antiferromagnetic"}, "notes_on_the_results": {"notes": ["The highest energy at which Rb 4p holds most of the states is −11.67 eV, and the next band begins 5.35 eV above that.", "The rest of the states lies in shells that aren't named, such as most elements' outer s, or in no orbital, as between the atoms. At the conduction-band bottom it is so large that the named shells are a poor description. Most metals' empty p shells aren't projected on, so their neighbours' counts and shares take in part of that weight.", "The remaining notes are on the crystal's structure and ground state.", "Without a U, the gap in r²SCAN of a compound with moments on an open d shell can be several times too narrow."]}, "run_times": {"this_property": ["Our DFT code, r²SCAN single point with density of states (24 atoms, 45 k-points, 350-point k-mesh for the density of states, spin-polarised): 2.2 min on 16 vCPUs (AMD EPYC)."]}}